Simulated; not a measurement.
{"material": "Al(111) on IrO₂(110) (rutile structure)", "family": "metal films on ceramics with which they would react", "design": {"metal": "Al(111)", "substrate": "IrO2(110)"}, "interface": "Al(111) on IrO₂(110) (rutile structure)", "metal_structure": "fcc", "model": "A clean film on a clean face, at 0 K. It is strained to a common cell with at least six of its atoms to a layer, and never to a smaller one or a multiple of that, even where the two lattices match, so it usually meets the face at many different sites. The work of adhesion is the work to part them, or twice the metal's surface energy if that is less. The contact angle follows from it by the Young–Dupré equation.", "method": "r²SCAN+rVV10 with PAW at 450 eV, in the DFT code. The learned potential PET-MAD searched for the face's reconstruction and the film's placing, and DFT relaxed the lowest that it found, with the ceramic's lower half held and the film's outer layers rigid. There is no dipole correction. Each material's crystal and surface energy, and an insulator's band edges, were calculated once beforehand, and aren't among this design's timed runs.", "check_against_measurements": {"summary": "This method failed its check. On 45 pairs that would react, changes in the work of adhesion were 1.3 J/m² from those of liquid drops, mostly read at second hand, where 0.45 was allowed and predicting none gives 0.94. Under half of the large changes had the right sign. The drops' works were divided by 0.78, for temperature. A real drop lies on the products of its reaction, while this film lies on the unreacted crystal. The angle was not scored, and the height and any barrier are unchecked.", "properties": {}}, "known_limit": "There is no Hubbard U, and no spin unless the metal is a magnet, so the oxide's metal ions at the cut face may be poorly described.", "caution": "Some of these results are doubtful; see the notes after them.", "work_of_adhesion_J_per_m2": 2.06, "work_to_part_J_per_m2": 3.49, "work_to_part_before_sides_relax_J_per_m2": 5.27, "work_to_part_by_PET_MAD_J_per_m2": 3.07, "given_back_as_sides_relax_J_per_m2": {"film": 0.41, "ceramic": 1.37}, "contact_angle_degrees": 0, "metal_surface_energy_J_per_m2": 1.03, "ceramic_surface_energy_mean_of_both_faces_J_per_m2": 2.08, "first_layer_above_highest_ceramic_atom_angstrom": 0.87, "first_layer_to_nearest_ceramic_atom": {"Al–O": {"least_angstrom": 1.82, "mean_angstrom": 2.04, "film_atoms": 12, "film_atoms_near_the_least": 10, "near_means_within_angstrom": 0.35}, "Al–Ir": {"least_angstrom": 2.43, "mean_angstrom": 2.76, "film_atoms": 12, "film_atoms_near_the_least": 7, "near_means_within_angstrom": 0.35}}, "in_the_top_angstrom_of_a_cell_of_the_bare_face": "1 O", "area_angstrom2": 79.9, "film_principal_strains": [0.0295, -0.061], "angle_as_laid_between_film_shortest_in_plane_bond_and_face_shortest_repeat_degrees": 21.8, "k_mesh": [4, 2, 1], "crystals": ["IrO₂ is indexed in P42/mnm, with a = 4.473 Å, c = 3.159 Å, as DFT relaxed it. It started from the Crystallography Open Database's entry 2101854, which PET-MAD relaxed first."], "structure_relaxed_by_PET_MAD": {"cell_angstrom": [[-6.326, 3.159, 0.0], [-6.326, -9.477, 0.0], [0.0, 0.0, 28.217]], "elements": ["O", "O", "O", "O", "O", "O", "O", "O", "O", "O", "O", "O", "Ir", "Ir", "Ir", "Ir", "Ir", "Ir", "Ir", "Ir", "O", "O", "O", "O", "O", "O", "O", "O", "O", "O", "O", "O", "O", "O", "O", "O", "Ir", "Ir", "Ir", "Ir", "Ir", "Ir", "Ir", "Ir", "O", "O", "O", "O", "O", "O", "O", "O", "O", "O", "O", "O", "O", "O", "O", "O", "Ir", "Ir", "Ir", "Ir", "Ir", "Ir", "Ir", "Ir", "O", "O", "O", "O", "Al", "Al", "Al", "Al", "Al", "Al", "Al", "Al", "Al", "Al", "Al", "Al", "Al", "Al", "Al", "Al", "Al", "Al", "Al", "Al", "Al", "Al", "Al", "Al", "Al", "Al", "Al", "Al", "Al", "Al", "Al", "Al", "Al", "Al", "Al", "Al", "Al", "Al", "Al", "Al", "Al", "Al", "Al", "Al", "Al", "Al", "Al", "Al"], "positions_angstrom": [[-9.486, -6.317, 5.5], [-9.486, -3.158, 5.5], [-3.16, 0.001, 5.5], [-3.16, -3.158, 5.5], [-11.436, -4.738, 6.649], [-5.11, -4.738, 6.649], [-5.11, 1.58, 6.649], [-5.11, -1.579, 6.649], [-7.527, -4.738, 6.635], [-7.527, -1.579, 6.635], [-7.527, -7.897, 6.635], [-1.201, -1.579, 6.635], [-6.318, -6.318, 6.73], [-6.318, -3.158, 6.73], [-12.644, -6.318, 6.73], [-6.318, 0.001, 6.73], [-9.482, -4.738, 6.664], [-9.482, -1.579, 6.664], [-9.482, -7.897, 6.664], [-3.156, -1.579, 6.664], [-9.482, -6.318, 7.898], [-9.482, -3.159, 7.898], [-3.156, 0.0, 7.898], [-3.156, -3.159, 7.898], [-6.364, -6.318, 8.64], [-6.364, -3.159, 8.64], [-0.038, -0.0, 8.64], [-6.364, -0.0, 8.64], [-8.279, -4.739, 9.856], [-8.279, -1.58, 9.856], [-8.279, -7.898, 9.856], [-1.953, -1.58, 9.856], [-10.699, -4.739, 9.856], [-4.373, -4.739, 9.856], [-4.373, 1.58, 9.856], [-4.373, -1.58, 9.856], [-9.489, -6.318, 9.856], [-9.489, -3.159, 9.856], [-3.163, -0.0, 9.856], [-3.163, -3.159, 9.856], [-6.326, -4.739, 9.856], [-6.326, -1.58, 9.856], [-6.326, -7.898, 9.856], [-6.326, 1.58, 9.856], [-6.336, -6.344, 11.059], [-6.369, -3.143, 11.069], [-12.664, -6.304, 11.105], [-6.366, 0.003, 11.086], [-9.402, -6.33, 11.798], [-9.436, -3.165, 11.854], [-3.152, 0.004, 11.789], [-3.048, -3.159, 11.854], [-11.324, -4.741, 13.313], [-5.041, -4.732, 12.751], [-5.137, 1.581, 13.0], [-5.11, -1.559, 12.929], [-7.415, -4.729, 12.98], [-7.498, -1.64, 13.511], [-7.528, -7.868, 13.413], [-1.238, -1.575, 13.475], [-6.231, -6.281, 13.14], [-6.2, -3.18, 13.189], [0.042, -0.002, 13.306], [-6.302, -0.009, 13.246], [-9.356, -4.774, 13.011], [-3.127, -4.75, 13.082], [-3.184, 1.569, 12.994], [-3.187, -1.538, 13.01], [-9.298, -6.384, 14.35], [-9.523, -3.334, 14.56], [-3.443, 0.03, 14.399], [-3.103, -3.014, 14.477], [-11.448, -9.162, 15.374], [-15.202, -6.162, 16.005], [-12.639, -6.354, 15.761], [-13.332, -11.26, 15.3], [-17.225, -8.978, 15.53], [-14.141, -8.604, 15.245], [-14.834, -13.772, 15.988], [-18.744, -11.101, 15.208], [-16.054, -11.377, 15.858], [-16.434, -16.121, 15.977], [-20.264, -13.35, 15.142], [-17.57, -13.631, 15.129], [-12.863, -8.15, 17.937], [-10.242, -8.428, 18.117], [-13.873, -5.462, 18.196], [-14.415, -10.465, 17.913], [-11.794, -10.745, 17.835], [-15.499, -7.906, 18.04], [-16.056, -12.856, 18.159], [-13.344, -13.08, 18.11], [-17.073, -10.193, 18.087], [-17.61, -15.21, 18.181], [-14.934, -15.522, 18.113], [-18.65, -12.595, 17.76], [-14.083, -7.098, 20.414], [-11.447, -7.361, 20.414], [-8.811, -7.624, 20.414], [-15.664, -9.467, 20.414], [-13.028, -9.73, 20.414], [-10.393, -9.994, 20.414], [-17.246, -11.836, 20.414], [-14.61, -12.1, 20.414], [-11.974, -12.363, 20.414], [-18.827, -14.206, 20.414], [-16.192, -14.469, 20.414], [-13.556, -14.732, 20.414], [-11.623, -9.028, 22.717], [-15.313, -6.132, 22.717], [-12.677, -6.396, 22.717], [-13.204, -11.398, 22.717], [-16.894, -8.502, 22.717], [-14.258, -8.765, 22.717], [-14.786, -13.767, 22.717], [-18.476, -10.871, 22.717], [-15.84, -11.134, 22.717], [-16.367, -16.136, 22.717], [-20.057, -13.24, 22.717], [-17.422, -13.504, 22.717]]}, "structure_relaxed_by_DFT": {"cell_angstrom": [[-6.326, 3.159, 0.0], [-6.326, -9.477, 0.0], [0.0, 0.0, 28.217]], "elements": ["O", "O", "O", "O", "O", "O", "O", "O", "O", "O", "O", "O", "Ir", "Ir", "Ir", "Ir", "Ir", "Ir", "Ir", "Ir", "O", "O", "O", "O", "O", "O", "O", "O", "O", "O", "O", "O", "O", "O", "O", "O", "Ir", "Ir", "Ir", "Ir", "Ir", "Ir", "Ir", "Ir", "O", "O", "O", "O", "O", "O", "O", "O", "O", "O", "O", "O", "O", "O", "O", "O", "Ir", "Ir", "Ir", "Ir", "Ir", "Ir", "Ir", "Ir", "O", "O", "O", "O", "Al", "Al", "Al", "Al", "Al", "Al", "Al", "Al", "Al", "Al", "Al", "Al", "Al", "Al", "Al", "Al", "Al", "Al", "Al", "Al", "Al", "Al", "Al", "Al", "Al", "Al", "Al", "Al", "Al", "Al", "Al", "Al", "Al", "Al", "Al", "Al", "Al", "Al", "Al", "Al", "Al", "Al", "Al", "Al", "Al", "Al", "Al", "Al"], "positions_angstrom": [[-9.486, -6.317, 5.5], [-9.486, -3.158, 5.5], [-3.16, 0.001, 5.5], [-3.16, -3.158, 5.5], [-11.436, -4.738, 6.649], [-5.11, -4.738, 6.649], [-5.11, 1.58, 6.649], [-5.11, -1.579, 6.649], [-7.527, -4.738, 6.635], [-7.527, -1.579, 6.635], [-7.527, -7.897, 6.635], [-1.201, -1.579, 6.635], [-6.318, -6.318, 6.73], [-6.318, -3.158, 6.73], [-12.644, -6.318, 6.73], [-6.318, 0.001, 6.73], [-9.482, -4.738, 6.664], [-9.482, -1.579, 6.664], [-9.482, -7.897, 6.664], [-3.156, -1.579, 6.664], [-9.482, -6.318, 7.898], [-9.482, -3.159, 7.898], [-3.156, 0.0, 7.898], [-3.156, -3.159, 7.898], [-6.364, -6.318, 8.64], [-6.364, -3.159, 8.64], [-0.038, -0.0, 8.64], [-6.364, -0.0, 8.64], [-8.279, -4.739, 9.856], [-8.279, -1.58, 9.856], [-8.279, -7.898, 9.856], [-1.953, -1.58, 9.856], [-10.699, -4.739, 9.856], [-4.373, -4.739, 9.856], [-4.373, 1.58, 9.856], [-4.373, -1.58, 9.856], [-9.489, -6.318, 9.856], [-9.489, -3.159, 9.856], [-3.163, 0.0, 9.856], [-3.163, -3.159, 9.856], [-6.326, -4.739, 9.856], [-6.326, -1.58, 9.856], [-6.326, -7.898, 9.856], [-6.326, 1.58, 9.856], [-6.325, -6.347, 11.052], [-6.39, -3.139, 11.066], [-12.679, -6.306, 11.086], [-6.392, 0.002, 11.077], [-9.368, -6.326, 11.784], [-9.437, -3.164, 11.838], [-3.18, 0.007, 11.778], [-2.984, -3.17, 11.841], [-11.307, -4.76, 13.274], [-5.034, -4.727, 12.636], [-5.145, 1.587, 12.842], [-5.124, -1.56, 12.77], [-7.402, -4.729, 12.823], [-7.502, -1.654, 13.504], [-7.531, -7.879, 13.388], [-1.243, -1.567, 13.428], [-6.219, -6.274, 13.103], [-6.181, -3.192, 13.162], [0.053, -0.01, 13.288], [-6.295, -0.012, 13.206], [-9.332, -4.773, 12.989], [-3.133, -4.758, 13.053], [-3.194, 1.574, 12.972], [-3.198, -1.542, 12.983], [-9.291, -6.378, 14.331], [-9.55, -3.367, 14.617], [-3.44, 0.033, 14.359], [-3.059, -3.036, 14.434], [-11.443, -9.123, 15.303], [-15.182, -6.176, 15.938], [-12.603, -6.404, 15.755], [-13.307, -11.275, 15.257], [-17.225, -8.998, 15.377], [-14.115, -8.603, 15.151], [-14.802, -13.782, 15.951], [-18.737, -11.124, 15.156], [-16.113, -11.399, 15.86], [-16.4, -16.178, 15.947], [-20.255, -13.339, 15.052], [-17.597, -13.648, 15.04], [-12.799, -8.152, 17.936], [-10.182, -8.385, 18.086], [-13.827, -5.41, 18.103], [-14.353, -10.445, 17.761], [-11.708, -10.722, 17.665], [-15.426, -7.874, 18.021], [-15.979, -12.834, 18.15], [-13.278, -13.034, 18.023], [-17.013, -10.135, 18.053], [-17.554, -15.146, 18.097], [-14.88, -15.484, 18.085], [-18.575, -12.544, 17.694], [-14.037, -7.09, 20.364], [-11.401, -7.353, 20.364], [-8.765, -7.616, 20.364], [-15.618, -9.459, 20.364], [-12.982, -9.723, 20.364], [-10.347, -9.986, 20.364], [-17.2, -11.829, 20.364], [-14.564, -12.092, 20.364], [-11.928, -12.355, 20.364], [-18.781, -14.198, 20.364], [-16.145, -14.461, 20.364], [-13.51, -14.724, 20.364], [-11.577, -9.02, 22.668], [-15.267, -6.125, 22.668], [-12.631, -6.388, 22.668], [-13.158, -11.39, 22.668], [-16.848, -8.494, 22.668], [-14.212, -8.757, 22.668], [-14.74, -13.759, 22.668], [-18.43, -10.863, 22.668], [-15.794, -11.127, 22.668], [-16.321, -16.129, 22.668], [-20.011, -13.233, 22.668], [-17.376, -13.496, 22.668]]}, "work_of_adhesion_is_capped": "The calculated work to part is larger than the metal's own work of cohesion, so the work of adhesion is the latter. The work to part is the interface's, and a margin of under about 0.1 J/m² doesn't settle which would break first.", "notes_on_the_results": {"warnings": ["The ceramic's top, from which the height is taken, is at its highest O, and 0.41 Å above the bare face's. Of the atoms in its outer 1 Å, 8 of 8 O have risen by 0.12 to 0.45 Å and 1 of 1 Ir has risen by 0.31 Å.", "By PET-MAD's energies of known phases, these two would react, by 1.92 eV an atom. This is their contact before any new phase has grown."]}, "run_times": ["search of a film's placings with PET-MAD (120 atoms): 101 s on 16 vCPUs (Intel Xeon).", "r²SCAN+rVV10 relaxation of a slab, 5 runs (48 to 120 atoms): 27 to 528 s each on 16 vCPUs (AMD EPYC, Intel Xeon)."]}